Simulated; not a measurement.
{"formula": "Ni9GaB8", "space_group": "Cmcm", "property": "orbital make-up of the electronic states", "method": {"name": "r²SCAN, with Löwdin's projections of the states", "program": "our DFT code", "known_error": "In our tests on 61 crystals, our DFT code and VASP agreed within 0.05 eV on a centre and 1 point on a share nine times in ten, but another choice of orbitals often changes a share by 10 to 60% of itself, and typically moves a centre by 0.1 eV, or by 0.3 for an early metal's d and 0.7 for a metal's p."}, "notes": ["Our DFT code projects the states on free atoms' orbitals, made orthogonal by Löwdin's method, and our own script averages over energy, so counts and shares are approximate.", "A shell's centre is the mean energy of the middle 80% of its filled states, over all its element's atoms, and its marks are the means around their 10% and 90% points. Its count includes its share of the bonds, so a formally empty shell has one too.", "Energies are from the Fermi level, and states are counted down to −12 eV, or −17 for Ga 4s, Ga 4p and B 2p. A shell may have gaps between its marks, so its centre is a mean and needn't be a level. Weight in a distant band can pull a mark far out, and the centre too.", "Densities of states are of both spins, and are converged to about 5%, except beside narrow peaks and in dips. Those at the Fermi level are averaged over about 0.1 eV, so beside a steep edge they take in its tail.", "The rest of the states lies in shells that aren't named, such as most elements' outer s, or in no orbital, as between the atoms. Most metals' empty p shells aren't projected on, so their neighbours' counts and shares take in part of that weight."], "values": {"filled_shells": {"Ni 3d": {"electrons_per_atom": 8.8, "centre_eV": -2.51, "lower_mark_eV": -4.9, "upper_mark_eV": -0.9}, "Ga 4s": {"electrons_per_atom": 1.3, "centre_eV": -7.46, "lower_mark_eV": -9.7, "upper_mark_eV": -3.3}, "Ga 4p": {"electrons_per_atom": 2.3, "centre_eV": -4.34, "lower_mark_eV": -8.8, "upper_mark_eV": -1.8}, "B 2p": {"electrons_per_atom": 2.7, "centre_eV": -6.03, "lower_mark_eV": -10.7, "upper_mark_eV": -2.0}}, "states_at_the_fermi_level_per_eV_per_atom": 0.45, "mean_states_per_eV_per_atom_in_ranges_from_the_fermi_level": {"−1.5 to 0 eV": 0.83, "−0.3 to 0 eV": 0.51, "0 to 0.3 eV": 0.29, "0 to 1.5 eV": 0.24}, "shares_at_the_fermi_level_percent": {"Ni 3d": 71, "B 2p": 22, "Ga 4p": 2, "Ga 4s": 1, "the rest": 4}, "states_at_the_fermi_level_per_eV_per_atom_of_its_element": {"Ni 3d": 0.63, "Ga 4s": 0.096, "Ga 4p": 0.14, "B 2p": 0.22}}, "structure": {"cell": {"a": 7.078, "b": 8.061, "c": 10.685}, "sites": [["Ni", "4a", 0, 0, 0], ["Ni", "8f", 0, 0.2907, 0.0813], ["Ni", "8g", 0.2203, 0.8304, 0.25], ["Ni", "16h", 0.1911, 0.4296, 0.6144], ["Ga", "4c", 0, 0.0903, 0.25], ["B", "4c", 0, 0.435, 0.25], ["B", "4c", 0, 0.6491, 0.25], ["B", "8f", 0, 0.2208, 0.6186], ["B", "16h", 0.2124, 0.1701, 0.5512]], "relaxed_in": "r²SCAN", "starting_structure": "a calculated one from the Materials Project"}, "ground_state": {"method": "r²SCAN", "program": "our DFT code", "energy_above_hull_meV_per_atom": 26, "magnetic_order": "none"}, "notes_on_the_results": {"notes": ["Within 1.5 eV of the Fermi level the density of states, per eV and atom and averaged over about 0.1 eV, is highest (1.67) at the lower end of that range. Within 1.5 eV of the Fermi level it is lowest (0.18) at the upper end of that range."]}, "run_times": {"this_property": ["Our DFT code, r²SCAN single point with density of states (36 atoms, 196 k-points, 1,014-point k-mesh for the density of states): 2.6 min on 16 vCPUs (AMD EPYC)."]}}